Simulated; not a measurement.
{"formula": "C3H5N3O4S", "space_group": "P-1", "property": "band gap", "method": {"name": "HSE06, without phonons or spin–orbit coupling, but for the values that name the coupling", "program": "dft", "known_error": "In our tests on crystals of molecules or rare-gas atoms, HSE06's gap was 2 to 4.6 eV narrower than our G₀W₀'s and 3.8 narrower than one measured band gap, though 0.3 above one edge of absorption."}, "notes": ["Coordinates of k are in the reciprocal axes of the conventional cell."], "structure": {"cell": {"a": 5.323, "b": 7.758, "c": 8.489, "alpha": 106.24, "beta": 100.96, "gamma": 103.7}, "sites": [["C", "2i", 0.0417, 0.1102, 0.3321], ["C", "2i", 0.2822, 0.7364, 0.2739], ["C", "2i", 0.4095, 0.2598, 0.2952], ["H", "2i", 0.2334, 0.7782, 0.3955], ["H", "2i", 0.2718, 0.5881, 0.2302], ["H", "2i", 0.2834, 0.6342, 0.7915], ["H", "2i", 0.3141, 0.4837, 0.5996], ["H", "2i", 0.4781, 0.8245, 0.2784], ["O", "2i", 0.0885, 0.7097, 0.9574], ["O", "2i", 0.1552, 0.9358, 0.6194], ["O", "2i", 0.2289, 0.3164, 0.8655], ["O", "2i", 0.3299, 0.0954, 0.1625], ["N", "2i", 0.0788, 0.9964, 0.1769], ["N", "2i", 0.2528, 0.2725, 0.3983], ["N", "2i", 0.3745, 0.6115, 0.6964], ["S", "2i", 0.0349, 0.7605, 0.1212]], "relaxed_in": "r²SCAN+rVV10", "starting_structure": "a measured one from the Crystallography Open Database"}, "values": {"band_gap_eV": 6.06, "gap_type": "indirect", "valence_top_at": "zone-boundary point k = (0.5, 0, −0.5)", "conduction_bottom_at": "zone-boundary point k = (0.5, 0, 0)", "least_direct_gap_eV": 6.1, "least_direct_gap_at": "zone-boundary point k = (0.5, 0, 0)", "band_gap_with_spin_orbit_eV": 6.06}, "ground_state": {"method": "r²SCAN+rVV10", "program": "dft", "energy_above_hull_meV_per_atom": 290, "band_gap_eV": 4.97, "magnetic_order": "none"}, "notes_on_the_results": {"notes": ["Spin–orbit coupling doesn't change the gap in r²SCAN on this structure, and so is taken not to change HSE06's.", "The remaining notes are on the crystal's structure and ground state.", "Its volume ends 6% smaller than in the measured structure from which it began. The calculation leaves out thermal and zero-point expansion."]}, "run_times": {"this_property": ["HSE06 single point with band energies (32 atoms, 20 k-points, bands at 6 k-points): 14 s on 16 vCPUs (AMD EPYC).", "r²SCAN single point (32 atoms, 45 k-points): 7 s on 16 vCPUs (AMD EPYC).", "r²SCAN single point (32 atoms, 140 k-points): 59 s on 4 vCPUs (Intel Xeon 6975P-C).", "r²SCAN single point with band energies, 3 runs (32 atoms, 45 k-points): from 18 s (bands at 30 k-points) to 29 s (bands at 151 k-points) on 4 vCPUs, summing to 73 s.", "r²SCAN+SOC single point with band energies (32 atoms, 45 k-points, with a search for the band edges over many further k-points): 18 s on 16 vCPUs (AMD EPYC).", "Together these used 19 vCPU-minutes.", "Of these, the runs added for a study of the band edges with spin–orbit coupling (methods run: r²SCAN, r²SCAN+SOC) used 15 vCPU-minutes.", "A calculation may also rest on runs that weren't added for it."]}}